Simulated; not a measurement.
{"formula": "SiC", "space_group": "P6_3mc", "property": "point defect", "of": {"defect": "interstitial Mn"}, "method": {"name": "HSE06 supercell at one k-point, with the atoms relaxed from where r²SCAN left them after a search in PBEsol, and corrected for its size, with r²SCAN's changes of energy in a larger supercell of 184 atoms", "program": "VASP 6.6.1, with our DFT code for the band gap and the permittivities, and pydefect 0.10.1 for the correction", "known_error": "Twelve levels of V to Ni in five semiconductors, none an oxide or halide, lay 0.2 eV too near the valence band on average and up to 0.75; those tests had no larger supercell and no relaxation in the hybrid. This method failed a later check on impurities of many sorts, though it would have passed without the cases in Ge. It missed 11 of 52 measured levels, and we allowed at most a fifth. With each missed one put at a band edge, it was off by 17% of the gap on average, and a guess of mid-gap by 24%. That leaves out 54 more, which it hadn't settled or hadn't been run for. Of the 33 in hosts other than Ge it missed 2, and was off by 9%, against that guess's 24%."}, "notes": ["Charges from +5 to −3 were calculated, in a supercell of 96 atoms whose images lie 10.1 Å apart. There, at one mean-value k-point, away from Γ, VASP relaxed 62 defect structures with PBEsol, and then, with r²SCAN, the best at each charge that the defect held. A relaxation stops, often at its first step in the second functional, once it is predicted to gain under 4 meV more in the first or 8 meV in the second, and that gain is counted. One that runs out of steps may have up to 50 meV left. The size correction (after Kumagai and Oba) uses a static permittivity of 9.8 to 10.4 by axis.", "Only its likeliest places were calculated, so a lower one may have been missed. Only the nearest neighbours are listed, so longer bonds may be left out.", "The remaining notes are on the crystal's structure and ground state.", "A crystal with this formula and space group has been made, but this one began from another, predicted structure, and needn't have the same arrangement of atoms.", "The gap in r²SCAN is typically 20 to 30% too narrow, by our tests."], "caution": "Some of these results are doubtful; see the notes after them.", "structure": {"cell": {"a": 3.078, "c": 10.076}, "sites": [["Si", "2a", 0, 0, 0], ["Si", "2b", "1/3", "2/3", 0.2501], ["C", "2a", 0, 0, 0.1874], ["C", "2b", "1/3", "2/3", 0.4381]], "relaxed_in": "r²SCAN", "starting_structure": "a calculated one from the Alexandria database"}, "values": {"host_band_gap_eV": 3.14, "stable_charges": [2, 1, 0, -1], "transition_levels": [{"charges": "+2/+1", "above_valence_band_eV": 0.87, "below_conduction_band_eV": 2.28}, {"charges": "+1/0", "above_valence_band_eV": 2.58, "below_conduction_band_eV": 0.56}, {"charges": "0/-1", "above_valence_band_eV": 2.76, "below_conduction_band_eV": 0.38}], "capture_of_a_carrier": {"charge_before": 2, "captures": "electron", "zero_phonon_line_eV": 2.28, "relaxation_energy_eV": 0.33, "mean_phonon_energy_meV": 96, "huang_rhys_factor": null, "classical_barrier_to_nonradiative_capture_eV": null, "emission_peak_if_radiative_eV": 1.94, "emission_width_at_300_K_eV": 0.43}}, "ground_state": {"method": "r²SCAN", "program": "our DFT code", "energy_above_hull_meV_per_atom": 0, "magnetic_order": "none"}, "notes_on_the_results": {"notes": ["VASP then relaxed the perfect cell and twelve of the defect's structures in HSE06, on the same lattice. The perfect cell's atoms hardly moved. The valence-band top is the perfect cell's highest level, moved by r²SCAN's step from its k-point to the true top, and the gap of 3.1 eV is HSE06's by our DFT code.", "With r²SCAN, VASP also relaxed the states that are stable or nearly so in a larger supercell, of 184 atoms whose images lie 13.0 Å apart, and corrected them likewise. That changed their energies by −0.10 eV at +3, −0.06 eV at +2, −0.03 eV at +1, +0.03 eV at 0, 0.00 eV at −1 and −0.08 eV at −2. HSE06 wasn't run in that cell, and its energies at those charges are given the same changes.", "As the Fermi level rises through the gap, the defect's charge goes from +2 to +1, then 0, then −1. (+2/+1) lies 0.87 eV above the valence-band top and 2.28 eV below the conduction-band bottom. (+1/0) lies 2.58 eV above the valence-band top and 0.56 eV below the conduction-band bottom. (0/−1) lies 2.76 eV above the valence-band top and 0.38 eV below the conduction-band bottom.", "At a charge of +2, with one unpaired electron and 90% of the atoms' spin on one Mn, it has 6 C at 2.11 to 2.22 Å and 3 Si at 2.13 Å. At a charge of +1, it has 3 Si at 2.10 Å and 6 C at 2.16 to 2.21 Å. At a charge of 0, with three unpaired electrons and 85% of the atoms' spin on one Mn, it has 4 C at 1.92 to 2.04 Å and 6 Si at 2.29 Å. At a charge of −1, with two unpaired electrons and 89% of the atoms' spin on one Mn, it has 4 C at 1.88 to 2.06 Å and 6 Si at 2.22 to 2.28 Å.", "The defect's own relaxation in HSE06 gained 0.16 eV at +5, 0.01 eV at +4, 0.02 eV at +3, 0.01 eV at +2, 0.01 eV at +1, 0.00 eV at 0, 0.01 eV at −1, 0.01 eV at −2 and 0.01 eV at −3.", "At a charge of +2 the defect can capture an electron from the conduction-band bottom, which frees 2.28 eV. The atoms then move, by 0.6 amu^½ Å in mass-weighted distance, and give 0.33 eV to phonons, so the emission peaks at 1.94 eV. Of that relaxation, 0.10 eV is the correction for the cell's size, mostly for the ions' polarisation beyond it. The motion and its forces are only those within the cell. By the forces that set off that motion, the phonons' mean energy is 96 meV. That makes the band 0.42 eV wide at half its height in the cold, and 0.43 eV at 300 K. The classical barrier to capture and the Huang–Rhys factor are too sensitive to the small forces that were left on the initial structure to be given. Any error in HSE06's gap passes into these energies. Stiff modes rule the phonons' mean energy, so a Huang–Rhys factor made from it would be a lower bound. This isn't the light of a transition within Mn's own d or f shells, which wasn't calculated. In our one test, HSE06 put the emission of C in GaN 0.6 eV too low.", "Where Mn has a partly filled d or f shell, its levels are less sure, since its starting structures and spins come from semilocal functionals, and a hybrid too can misplace such a shell. At a charge of −2, besides the usual starting structures, one of the structures began with this Mn in the void that it takes at a charge of +1. No such starting structure gave a lower state that holds its charge.", "The charge 0 is stable by only 0.09 eV, which is within this method's error, so it may not be stable at all. HSE06 often makes so wide a gap too narrow, by a few tenths of an eV or, in the widest, by over 2 eV, so levels may lie further from one edge or both than is given, and one just inside the true gap may be missed.", "At least one of VASP's SCFs in the hybrid diverged. Our script discards such an SCF and tries again, with gentler mixing or else by direct minimisation (ALGO = All), which the inputs here may not show. A retry can fail too, or end in an electronic state that isn't the lowest."]}, "run_times": {"this_property": ["Our DFT code, r²SCAN single point (8 atoms, 192 k-points): 10 s on 4 vCPUs (Intel Xeon).", "Our DFT code, HSE06 single point with band energies (8 atoms, 192 k-points, bands at 2 k-points): 10 s on 16 vCPUs (Intel Xeon).", "Our DFT code, r²SCAN single point with band energies (8 atoms, 300 k-points, bands at 4 k-points): 7 s on 4 vCPUs (Intel Xeon).", "Our DFT code, r²SCAN DFPT Γ-point phonons, permittivity and Born charges with their ground state (8 atoms, 192 k-points, further k-points of its own for the field's response): 13 s on 16 vCPUs (Intel Xeon).", "pydefect, finite-size charge corrections, 94 runs: 1 to 4 s each on 4 vCPUs, summing to 3.3 min.", "Its runs, timed or not, include those on the perfect crystal, and the semilocal search for the defect's structures."]}}